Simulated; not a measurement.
{"material": "amorphous Si₆₃Ge₂₅Zr₁₂ oxide", "nominal_atomic_percent": {"Ge": 8.33, "O": 66.67, "Si": 21.0, "Zr": 4.0}, "how_its_cells_were_made": "The learned potential PET-MAD-S 1.6 cooled 6 melts of about 100 atoms (starting temperature 4100 to 4300 K) at 91 to 95 K/ps, with its pressure corrected to DFT's, to 45% of their starting temperature, and then to 300 K in a few ps. VASP, in r²SCAN+rVV10 without spin, then relaxed each glass's atoms and volume at 0 K. Springs kept the hot anions from pairing. So fast a quench leaves more disorder than a real glass has, and the composition may really crystallise or unmix.", "cells": 6, "density": {"method": "The volume that VASP's r²SCAN+rVV10 gave after the learned potential's quench.", "known_error": "It was 4% from the measured density (root mean square) in 45 oxide glasses and dense films.", "caution": "Some of these results are doubtful; see the notes after them.", "g_per_cm3": 2.91, "notes_on_the_results": {"caution": ["In cell 5, 11% of the volume lies over 2.2 Å from any atom, where another cell of this glass has 2%. Such holes can put the density, the conductivity and the dielectric constants far under a dense film's."]}}, "thermal_conductivity": {"method": "Calculated by the harmonic theory of Allen and Feldman, in r²SCAN+rVV10 without spin, by our plane-wave PAW DFT code. That relaxed each cell's atoms again at its volume, to 0.003 eV/Å, and found its force constants by perturbation theory, at 500 eV and Γ. They were interpolated to 4×4×4 wavevectors, with the long-ranged forces of the Born charges. A mode's diffusivity sums its couplings to the others by the heat flux, and we gave that sum's delta function a Gaussian's standard deviation of 1.3 to 1.4 meV, which is four spacings of the lower half of the modes. The modes have Bose–Einstein statistics, and the structure is frozen at every temperature. Anharmonicity, the long free paths of sound waves, any electrons' heat and a film's interfaces are left out.", "known_error": "It usually reads low, and it failed its check on films. For about 55 bulk oxide glasses at room temperature, it gave a median 0.8 of the measured value, and 0.65 to 1.1 for eight in ten. About a quarter of those were measured as diffusivities, which we multiplied by our own heat capacities. For 19 oxide and nitride films the median was 0.8 too, but that range was 0.5 to 1.6, and it predicted the changes between one laboratory's films no better than assuming none. In–Zn and In–Ga–Zn oxides read 0.45 to 0.75, and no oxide of Hf or Zr could be checked. Other temperatures are nearly unchecked, and the cold values can be much lower still, as Si₃N₄'s was at 100 K.", "numerical_tests": "In tests on three to fourteen oxide cells each, other k-points, a higher cutoff or HSE06 moved the value at 300 K by under 2%. Twice the atoms moved Al₂O₃'s by 2%, and SiO₂'s by −1 ± 8%. VASP's force constants, with our own sum, agreed within 3% in two cells.", "cautions": ["Some of these results are doubtful; see the notes after them."], "at_300_k_w_per_m_k": 0.691, "its_standard_error_over_the_cells": 0.02, "by_cell_at_300_k_w_per_m_k": {"1": 0.682, "2": 0.718, "3": 0.74, "4": 0.755, "5": 0.635, "6": 0.619}, "thermal_diffusivity_at_300_k_mm2_per_s": 0.394, "by_temperature_w_per_m_k": {"100 K": 0.395, "150 K": 0.516, "200 K": 0.595, "250 K": 0.65, "300 K": 0.691, "400 K": 0.75, "500 K": 0.787, "600 K": 0.812}, "notes_on_the_results": {"cautions": ["In cell 4, some interpolated modes away from Γ are imaginary, and are left out.", "In cell 4, halving or doubling the Gaussian changes the value at 100 K by 16%."]}}, "minimum_thermal_conductivity": {"method": "Cahill and Pohl's formula, for comparison, with the speeds of sound from Voigt's averages of VASP's r²SCAN+rVV10 elastic constants. For those a learned potential proposed how the ions follow a strain.", "known_error": "For about 75 oxides and nitrides, the value at 300 K was a median 1.0 times the measured one, and 0.7 to 1.6 for eight in ten. Such cells' Young's moduli average about a fifth under the measured ones, so the speeds are probably a tenth low.", "longitudinal_and_transverse_speeds_km_per_s": [5.07, 2.95], "at_300_k_w_per_m_k": 0.9, "at_high_temperature_w_per_m_k": 1.0}, "thermodynamics": {"method": "Our harmonic sums over the same r²SCAN+rVV10 modes of our DFT code, at constant volume.", "known_error": "They weren't checked against measurements. They leave out anharmonicity, expansion, the glass transition and the configurational entropy.", "heat_capacity_j_per_g_k": {"100 K": 0.235, "150 K": 0.357, "200 K": 0.455, "250 K": 0.537, "300 K": 0.604, "400 K": 0.704, "500 K": 0.77, "600 K": 0.814}, "vibrational_entropy_at_300_k_j_per_k_and_mole_of_atoms": 16.1, "zero_point_energy_mev_per_atom": 94.0}, "vibrations": {"method": "Our sums over the same harmonic r²SCAN+rVV10 modes and Allen–Feldman diffusivities of our DFT code, with the cells pooled. A participation ratio is 1 where all atoms share a mode's energy equally.", "known_error": "They weren't checked against measurements. In four cells of various glasses, VASP's wavenumbers agreed within about 5 cm⁻¹ (root mean square). So small a cell describes the lowest band poorly, and overstates a localised mode's participation ratio.", "columns": ["per cent of the modes", "their mean diffusivity in mm²/s", "per cent of the conductivity at 300 K", "their mean participation ratio at Γ", "per cent of the infrared intensity at Γ, by the Born charges of every cell"], "by_wavenumber_per_cm": {"0 to 100": [7.5, 0.801, 23.8, 0.4, 0.1], "100 to 200": [13.8, 0.604, 31.8, 0.46, 0.9], "200 to 300": [14.0, 0.403, 20.1, 0.44, 3.8], "300 to 400": [12.6, 0.267, 10.7, 0.41, 6.3], "400 to 500": [10.2, 0.207, 5.9, 0.36, 7.7], "500 to 600": [6.4, 0.14, 2.1, 0.25, 3.9], "600 to 700": [6.4, 0.128, 1.5, 0.21, 5.1], "700 to 800": [5.6, 0.139, 1.2, 0.21, 6.6], "800 to 900": [4.9, 0.081, 0.5, 0.11, 9.4], "900 to 1000": [5.9, 0.146, 0.7, 0.13, 23.7], "1000 to 1100": [7.6, 0.222, 1.1, 0.19, 23.0], "1100 to 1200": [4.4, 0.259, 0.6, 0.14, 8.1], "1200 to 1300": [0.8, 0.089, 0.0, 0.04, 1.5]}}, "dielectric_response": {"method": "Perturbation theory in r²SCAN+rVV10 by our DFT code, on a shifted 2×2×2 mesh, with the ions' part from the harmonic modes at Γ. One soft mode can dominate that part in a cell, so these are medians over every cell.", "known_error": "These weren't themselves checked against measurements. In 356 oxide cells both constants were a median 2% above those of a method in VASP, whose static constant erred by about 25% against measured oxides. That one was 1.6 to 1.8 times too high for five of nine films with much La or Zr, and only 0.4 to 0.6 of the four highest measured constants, those of Nb₂O₅, SrTa₂O₆, LaLuO₃ and a bismuth borate.", "electronic_dielectric_constant": 2.46, "static_dielectric_constant": 5.43, "mean_born_charges_e": {"Ge": 3.3, "O": -1.72, "Si": 3.32, "Zr": 4.31}}, "run_times": ["r²SCAN+rVV10 relaxation, perturbation theory with a field and Allen–Feldman sums in our DFT code, 6 runs (99 to 102 atoms): 494 to 1,427 s each on 16 vCPUs (AMD EPYC)."]}